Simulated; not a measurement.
{"formula": "WFe2Ir", "space_group": "I-4m2", "property": "electric field gradients and quadrupole couplings", "method": {"name": "r²SCAN", "program": "dft", "known_error": "These runs use the DFT code's usual PAW data, as the ground state did."}, "notes": ["The gradients are for atoms at rest. Vzz is the tensor's principal value of largest size. A coupling is the size of eQVzz/h, for the isotope's tabulated quadrupole moment Q (Stone, IAEA, INDC(NDS)-0833, 2021). A site's number counts its element's sites in the structure's order.", "Spin–orbit coupling is left out, which can move the gradients at and beside W and Ir. In our tests it moved some heavy elements' by next to nothing, and Bi's in Bi₂Se₃ by over half.", "We haven't compared a gradient at W with measurement, so the known error doesn't cover it.", "The gradients are those of the magnetic state, whose order, uneven filling of the orbitals or slight distortion can give a site a gradient or an asymmetry that the structure's symmetry forbids. Where it makes a site's atoms differ, the largest is given. An NQR line leaves out the hyperfine field of that order, which would split it.", "The remaining notes are on the crystal's structure and ground state.", "r²SCAN puts the magnetic metals Cr, Fe and Co too low in energy beside many of their compounds, so one that has been made can seem unstable, most of all where that element is among its competing phases.", "r²SCAN can give a metal moments that are too large, or that the real one lacks, and can choose the wrong order."], "caution": "Some of these results are doubtful; see the notes after them.", "values": {"sites": {"W": {"Vzz_1e21_V_per_m2": -4.45, "asymmetry": 0.0}, "Fe1": {"Vzz_1e21_V_per_m2": 2.46, "asymmetry": 0.0}, "Fe2": {"Vzz_1e21_V_per_m2": -4.41, "asymmetry": 0.0}, "Ir": {"Vzz_1e21_V_per_m2": -5.49, "asymmetry": 0.0, "Vzz_axis": "along c", "isotope": "191Ir", "quadrupole_coupling_size_MHz": 108, "highest_NQR_line_MHz": 54.1}}}, "structure": {"cell": {"a": 3.724, "c": 7.701}, "sites": [["W", "2a", 0, 0, 0], ["Fe", "2b", 0, 0, 0.5], ["Fe", "2c", 0, 0.5, 0.25], ["Ir", "2d", 0, 0.5, 0.75]], "relaxed_in": "r²SCAN", "starting_structure": "a calculated one from the Alexandria database"}, "ground_state": {"method": "r²SCAN", "program": "dft", "energy_above_hull_meV_per_atom": 152, "magnetic_order": "ferromagnetic"}, "notes_on_the_results": {"notes": ["By Löwdin's projections in the DFT code, Ir's d orbitals hold 7.98 electrons, and dxy + dx²−y² − (dxz + dyz)/2 − dz² is +0.04, with z along the axis of Vzz. These counts move charge from anions to cations, so they compare only between sites with like neighbours, and to about 0.03 electron. A positive imbalance makes Vzz more positive, but uneven p orbitals, which aren't counted, often outweigh it.", "The gradient at Ir is less sure than the known error says.", "At W, Fe1 and Fe2, a coarser mesh of k-points may change the gradient by up to a quarter, or by 0.04 × 10²¹ V/m² where it is small."]}, "run_times": {"this_property": ["r²SCAN single point with electric field gradients (4 atoms, 18,000 k-points, spin-polarised): 1.9 min on 16 vCPUs (Intel Xeon).", "r²SCAN single point with electric field gradients on a coarser k-mesh as a check (4 atoms, 7,776 k-points, spin-polarised): 5.1 min on 4 vCPUs (Intel Xeon).", "r²SCAN single point (4 atoms, 3,888 k-points, spin-polarised): 3.2 min on 4 vCPUs (Intel Xeon).", "Together these used 64 vCPU-minutes."]}}